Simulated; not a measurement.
{"formula": "Li5CoH8", "space_group": "Cmmm", "property": "spin–orbit splittings at the band edges", "method": {"name": "r²SCAN with spin–orbit coupling", "program": "dft", "known_error": "In our tests on 11 semiconductors with no atom heavier than tellurium, r²SCAN's split-off energies were typically 5% under the measured ones (in Carrier and Wei, arXiv:cond-mat/0403409), while its gaps are usually too narrow, and its spin splittings have had only one test against measurement (Sakano et al., arXiv:1205.3005)."}, "notes": ["The bands, and so the gap, were made self-consistent with spin–orbit coupling, with no atom moved.", "The crystal has an inversion, which with time reversal keeps every level twofold, so no band's spins are split.", "Coordinates of k are in the reciprocal axes of the conventional cell.", "The remaining notes are on the crystal's structure and ground state.", "The gap in r²SCAN is typically 20 to 30% too narrow, by our tests."], "values": {"r²SCAN_gap_without_the_coupling_eV": 2.76, "r²SCAN_gap_with_the_coupling_eV": 2.76, "valence_top_at": "zone-boundary point k = (0, 0, 0.5)", "conduction_bottom_at": "zone-boundary point k = (0, 1, 0.5)", "valence_spin_splitting_meV": 0, "valence_spin_splitting_coefficient_α_eV_Å": 0, "conduction_spin_splitting_meV": 0, "conduction_spin_splitting_coefficient_α_eV_Å": 0}, "structure": {"cell": {"a": 5.526, "b": 7.63, "c": 5.514}, "sites": [["Li", "2a", 0, 0, 0], ["Li", "8m", 0.25, 0.25, 0.2498], ["Co", "2d", 0, 0, 0.5], ["H", "4i", 0, 0.2585, 0], ["H", "4j", 0, 0.2008, 0.5], ["H", "8o", 0.1997, 0, 0.3058]], "relaxed_in": "r²SCAN", "starting_structure": "a calculated one, made by putting other elements into a structure from the Materials Project or the Crystallography Open Database and relaxing it with the learned potential PET-OMat"}, "ground_state": {"method": "r²SCAN", "program": "dft", "energy_above_hull_meV_per_atom": 20, "magnetic_order": "none"}, "notes_on_the_results": {"notes": ["Without the coupling, neither edge is a threefold level that lies clear of the other bands, so no split-off energy is given."]}, "run_times": {"this_property": ["r²SCAN+SOC single point with band energies (14 atoms, 72 k-points, with a search for the band edges over many further k-points): 16 s on 16 vCPUs (Intel Xeon)."]}}